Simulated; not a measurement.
{"formula": "ZnInGaO4", "space_group": "R3m", "property": "point defect", "of": {"defect": "Sn on In's site"}, "method": {"name": "HSE06 supercell at one k-point, with the atoms relaxed from where r²SCAN left them after a search in PBEsol, and corrected for its size, with r²SCAN's changes of energy in a larger supercell of 175 atoms", "program": "VASP 6.6.1, with our DFT code for the band gap and the permittivities, and pydefect 0.10.1 for the correction", "known_error": "Twenty donors' levels were 0.13 eV from measured ones on average, but the eight deeper than 0.1 eV were 0.3 off and the worst 1.2; those tests had no larger supercell and no relaxation in the hybrid."}, "notes": ["Charges from +1 to −1 were calculated, in a supercell of 63 atoms whose images lie 9.9 Å apart. There, at one mean-value k-point, away from Γ, VASP relaxed ten defect structures with PBEsol, and then, with r²SCAN, the best at each charge that the defect held. A relaxation stops, often at its first step in the second functional, once it is predicted to gain under 4 meV more in the first or 8 meV in the second, and that gain is counted. One that runs out of steps may have up to 50 meV left. The size correction (after Kumagai and Oba) uses a static permittivity of 9.4 to 13.0 by axis.", "A DX centre isn't ruled out, since the search has missed that deep state of charge −1 in other such donors. Only the nearest neighbours are listed, so longer bonds may be left out.", "The remaining notes are on the crystal's structure and ground state.", "The gap of an oxide of Zn, Cd, In or tetravalent Sn in r²SCAN is often half the real one."], "caution": "Some of these results are doubtful; see the notes after them.", "structure": {"cell": {"a": 3.311, "c": 25.764}, "sites": [["Zn", "3a", 0, 0, 0], ["In", "3a", 0, 0, 0.2157], ["Ga", "3a", 0, 0, 0.4316], ["O", "3a", 0, 0, 0.0977], ["O", "3a", 0, 0, 0.3553], ["O", "3a", 0, 0, 0.5074], ["O", "3a", 0, 0, 0.9235]], "relaxed_in": "r²SCAN", "starting_structure": "a calculated one from the Materials Project"}, "values": {"host_band_gap_eV": 3.03, "stable_charges": [1, 0], "further_charges_may_be_stable": true, "transition_levels": [{"charges": "+1/0", "above_valence_band_eV": 3.0, "below_conduction_band_eV": 0.03, "kind": "shallow donor"}]}, "ground_state": {"method": "r²SCAN", "program": "our DFT code", "energy_above_hull_meV_per_atom": 22, "magnetic_order": "none"}, "notes_on_the_results": {"notes": ["VASP then relaxed the perfect cell and two of the defect's structures in HSE06, on the same lattice. The perfect cell's atoms moved by up to 0.02 Å, which gained 0.02 eV, and the defect's structures were given the same moves beforehand. The valence-band top is the perfect cell's highest level, moved by r²SCAN's step from its k-point to the true top. The gap of 3.03 eV is HSE06's by our DFT code on r²SCAN's structure, plus the 0.02 eV by which relaxing widened it at the cell's k-point.", "With r²SCAN, VASP also relaxed the states that are stable or nearly so in a larger supercell, of 175 atoms whose images lie 12.8 Å apart, and corrected them likewise. That changed their energies by −0.01 eV at +1. HSE06 wasn't run in that cell, and its energies at those charges are given the same changes.", "As the Fermi level rises through the gap, the defect's charge goes from +1 to 0. (+1/0) is shallow: no deeper state of its electron was found, and a hydrogen-like model with a calculated band mass of 0.23 free-electron masses binds it by roughly 0.029 eV. No negative state was found to be stable in the gap.", "Counting from the valence-band top, the study from r²SCAN's energies, in HSE06's gap of 3.01 eV on r²SCAN's structure, has (+1/0) shallow, about 0.029 eV from the conduction-band bottom by a hydrogen-like model.", "At a charge of +1, it has 6 O at 2.09 Å, where In had 6 O at 2.18 Å.", "In HSE06 some of the charge is in a band at a charge of 0, so that state is left out.", "The defect's own relaxation in HSE06 gained 0.01 eV at +1.", "These further numbers aren't settled. A state at a charge of 0 isn't counted, since some of the charge is in a band. If it is counted, then by HSE06's own states, at +1 and 0, (+1/0) lies 0.53 eV inside the conduction band. The energy of so spread an electron depends on the cell. At its one k-point, the perfect crystal's lowest empty level lies 0.98 eV above the conduction-band bottom, and the electron gains up to 0.18 eV by exchange with itself.", "A shallow level's depth isn't the hybrid's own, since the model takes its mass and permittivity from the study in r²SCAN. HSE06 often makes so wide a gap too narrow, by a few tenths of an eV or, in the widest, by over 2 eV, so levels may lie further from one edge or both than is given, and one just inside the true gap may be missed."]}, "run_times": {"this_property": ["Our DFT code, r²SCAN single point (7 atoms, 121 k-points): 4 s on 4 vCPUs (AMD EPYC).", "Our DFT code, HSE06 single point with band energies (7 atoms, 121 k-points, bands at 3 k-points): 31 s on 16 vCPUs (AMD EPYC).", "Our DFT code, r²SCAN single point with band energies (7 atoms, 432 k-points, bands at 4 k-points): 5 s on 4 vCPUs (AMD EPYC).", "Our DFT code, r²SCAN DFPT Γ-point phonons, permittivity and Born charges with their ground state (7 atoms, 256 k-points, 256-point k-mesh for the density and further k-points of its own for the field's response): 15 s on 16 vCPUs (AMD EPYC).", "pydefect, finite-size charge corrections, 11 runs: 2 to 3 s each on 4 vCPUs (AMD EPYC), summing to 24 s.", "Its runs, timed or not, include those on the perfect crystal, and the semilocal search for the defect's structures."]}}